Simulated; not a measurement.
{"fragment": "CH3", "formula": "CH3", "covered_by": "Co*, 24 in the cell, or 20.5 a nm²", "face": "CoSi(100)", "about": "Part of a network of reactions for the thermal atomic layer deposition of CoSi on itself. The slab was cut from the crystal at rev-vdW-DF2's lattice (a = 4.419 Å), and is 7.5 Å thick, with its lowest 50% of atoms held and Co and Si outermost. In rev-vdW-DF2 it had the lowest surface energy, by only 1 to 3%, of 29 endings of 6 low-index faces that aren't polar, each in its smallest cell, at chemical potentials midway between those of the film's equilibria with its two neighbouring solids. In rev-vdW-DF2's tests of this slab with Cl, CO and an adatom, a finer k-mesh than the energies' moved an energy of adsorption by up to 0.008 eV (0.5%), a wider cell (where the site was the same) by 0.005 eV (0.3%), and more held layers by 0.01 eV (0.7%), where the percentages are of those energies' mean size. The clean slab has no moment in rev-vdW-DF2, but r²SCAN+rVV10 has a magnetic state that is 20 meV an atom lower, which isn't used.", "method": "Plane-wave PAW DFT in our DFT code. rev-vdW-DF2 made the structures and vibrations, from starts that learned potentials proposed, and r²SCAN+rVV10, optB88-vdW and RPBE are single points on those structures. optB88-vdW is close kin to rev-vdW-DF2, so their agreement shows little. RPBE has no dispersion, so it binds large fragments too weakly, to the slab and to each other. A star marks what is adsorbed. Energies are electronic, with no zero-point energy unless they say so. PET-MAD ran with D3 dispersion. The slab is Co48Si48, with its lowest 48 atoms held, in a cell of 1.17 nm² by 25 Å, with a dipole correction. Its k-mesh is 2×2 shifted for structures and 3×3 for energies, which are extrapolated from a Gaussian smearing of 0.2 eV. Each energy had a search for lower electronic states. rev-vdW-DF2's also tested for a magnet, and the other methods have spin only where it found one. In a bond or a structure the slab's atoms are marked (s) and the layer's (l), and z is from the slab's highest atom under the layer alone. Atoms count as bonded within 1.22 times the sum of their covalent radii plus 0.1 Å, and hollows of different stacking aren't told apart. Wavenumbers are with the slab held still, so by the reduced mass the stretch of a bond to one of its atoms is too low, by up to about half where that atom is much the lighter. The layer is held still too, so the stretch of a heavy atom's bond to one of its light atoms can be several times too low. The layer serves as the surface. Its atoms stay near their places in the lowest arrangement found in which all touch the slab, and none of the slab's moves by over about 1.8 Å. Each energy is taken against that layer alone. Whatever the equation names is added to the whole layer. Whether such a layer would form, or last at a process's temperature, isn't tested here.", "the_layer_alone_in_rev-vdW-DF2": {"copies_by_their_bonds": {"Co to 1 Co and 1 Si": 12, "Co to 2 Co and 3 Si": 6, "Co to 3 Co and 2 Si": 6}, "contacts_of_bonding_length_between_copies": {"Co–Co": 72}}, "known_errors": ["Against 9 binding energies of H, O and small molecules on Ru, Rh and Ir, derived from measurements, the mean absolute error was 0.33 eV (29% of the mean size) in rev-vdW-DF2, 0.49 (43%) in r²SCAN+rVV10, 0.33 (29%) in optB88-vdW and 0.29 (25%) in RPBE. In rev-vdW-DF2, all of them were too strong. RPBE's error is mostly that of NH₃ and two alkanes, which it binds too weakly or not at all. In rev-vdW-DF2, 7 differences between them of over 0.2 eV (0.61 on average) were 25% off, and 100% had the right sign. So rev-vdW-DF2 missed our pass mark (0.2 eV and 25%, with differences under 50% off and 85% right in sign). Trends between faces are barely tested. No measured case had a halogen, a precursor or a large ligand, or was on Mo or a compound.", "That check is of clean faces. Among spectators only two values were checked, water's binding among O on Ru and CO's barrier to burning among O on Rh (with 0.44 of a layer, against the measured 0.5), and the mean absolute error was 0.18 eV (20% of the mean size) in rev-vdW-DF2, 0.33 (37%) in r²SCAN+rVV10, 0.18 (21%) in optB88-vdW and 0.27 (30%) in RPBE. These are too few for a pass.", "A lower arrangement may exist. A fragment that is no step's reactant has seldom had such a start.", "Of 161 random states and tops on covered faces, a search twice as long from another seed found one lower by over 0.1 eV for 29 (18%), by 1.12 eV at most, and only a higher one for 25. It found one for 1 of the 2 that had none.", "In 14 random cases with no spin in the narrower cells, VASP's r²SCAN+rVV10 gave the saddles' heights over their two ends within 0.008 eV of this program's on average (1.0% of their mean size), and 0.04 eV at worst."], "search": "The learned potential PET-MAD relaxed 32 starts, and then 16 changes to the lowest. Another learned potential relaxed the lowest again, with more starts. DFT relaxed 5 of the proposed structures.", "reaction": "CH3(g) → CH3*", "its_energy_eV": {"covered": {"rev-vdW-DF2": -2.34, "r²SCAN+rVV10": -2.38, "optB88-vdW": -2.27, "RPBE": -1.78, "range": "0.60 eV, 27% of their mean size (0.11 eV without RPBE)", "signs": "agree"}, "clean": {"rev-vdW-DF2": -2.3, "r²SCAN+rVV10": -2.27, "optB88-vdW": -2.23, "RPBE": -1.78}}, "rise_from_the_clean_face_eV": {"rev-vdW-DF2": -0.04, "optB88-vdW": -0.04, "RPBE": 0.01, "range": "0.05 eV, of values near zero (0.00 eV without RPBE)", "signs": "too near zero to tell"}, "in_rev-vdW-DF2": {"bonded": "C to 2 Co", "bonded_on_the_clean_face": "C to 1 Co and 1 Si; H to 1 Co", "bonds_to_the_slab_Å": {"C1–Co(l)": [2.02, 2.13]}, "own_bonds_Å": {"C1–H2": 1.1, "C1–H3": 1.13, "C1–H4": 1.1}, "bader_charge_e": -0.3, "bader_charges_e": {"C1": -0.37, "H2": 0.04, "H3": -0.0, "H4": 0.04}, "work_function_eV": {"the_layer_alone": 5.01, "with_it": 4.83}, "moment_of_the_cell_μB": {"the_layer_alone": 41.32, "with_it": 40.87}, "wavenumbers_cm-1": "113 183 225 404 562 591 1182 1290 1382 2649 2944 3012", "structure_Å": "C1 0.00 0.00 3.88; H2 0.68 0.68 4.42; H3 -1.04 0.41 4.08; H4 0.00 -1.00 4.35; Co(l) 1.11 -0.37 2.24; Co(l) -1.17 0.54 2.18"}, "doubts": ["Some of these results are doubtful; see the notes after them."], "notes_on_the_results": {"doubts": ["CH3* has a moment, but r²SCAN+rVV10 would make the whole slab a magnet. So that method ran without spin, and its energy includes rev-vdW-DF2's change with spin, of -4.76 eV.", "The layer alone has a moment, but r²SCAN+rVV10 would make the whole slab a magnet. So that method ran without spin, and its energy includes rev-vdW-DF2's change with spin, of -4.89 eV."]}, "run_times": ["a search for a fragment's layers with the learned potential PET-MAD (124 atoms): 4,373 s on 16 vCPUs (AMD EPYC).", "anneals by molecular dynamics, and relaxations with a learned potential, and not DFT (120 atoms): 119 s on one shared H100.", "relaxations with a learned potential, and not DFT, 2 runs (120 to 124 atoms): 2 to 14 s each on one shared H100.", "rev-vdW-DF2 relaxation of a slab in our DFT code, 9 runs (120 to 124 atoms): 285 to 1,108 s each on 16 vCPUs (AMD EPYC, Intel Xeon).", "rev-vdW-DF2 single point on a slab in our DFT code, with a search for lower electronic states, 3 runs (120 to 124 atoms): 233 to 855 s each on 32 vCPUs (AMD EPYC, Intel Xeon).", "a search for a fragment's poses with the learned potential PET-MAD (124 atoms): 278 s on 16 vCPUs (Intel Xeon).", "r²SCAN+rVV10 single point on a slab in our DFT code, with a search for lower electronic states, 2 runs (120 to 124 atoms): 238 to 279 s each on 16 vCPUs (AMD EPYC).", "rev-vdW-DF2 single point on a slab in our DFT code, with a search for lower electronic states, 3 runs (120 to 124 atoms): 64 to 205 s each on 16 vCPUs (AMD EPYC).", "optB88-vdW single point on a slab in our DFT code, with a search for lower electronic states, 2 runs (120 to 124 atoms): 328 to 1,750 s each on 32 vCPUs (Intel Xeon).", "RPBE single point on a slab in our DFT code, with a search for lower electronic states, 2 runs (120 to 124 atoms): 596 to 1,202 s each on 32 vCPUs (AMD EPYC, Intel Xeon).", "rev-vdW-DF2 force constants of an adsorbate by finite differences in our DFT code (124 atoms): 1,659 s on 16 vCPUs (Intel Xeon)."]}